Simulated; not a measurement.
{"formula": "Cs3K2NpF9", "space_group": "P-3m1", "property": "magnetic ground state among collinear orders", "method": {"name": "r²SCAN+U (U = 1 eV on Np)", "program": "dft", "known_error": "Our tests don't give its error for the magnetic order of a compound of Np or Pu, and it can choose the wrong order, or give one to a crystal that really has none."}, "notes": ["The moments are spins alone, and a site's is that within a sphere whose radius is about 0.4 of its atom's shortest bond.", "The values with spin–orbit coupling rest on a further run, with no atom moved and the spins started along c. All the others leave it out. A small change in an actinide's spin doesn't show that the coupling matters little.", "The moments on neptunium are the spins alone, without the orbital moment, which opposes the spin and is usually as large or larger. The real moments on neptunium, and their order, may be quite different, or they may vanish.", "With spin–orbit coupling a gap in r²SCAN+U is usually too narrow, so it needn't be nearer the real one than the gap without."], "caution": "Some of these results are doubtful; see the notes after them.", "values": {"magnetic_order": "ferromagnetic", "kind_of_order_is_decided_in_this_method": false, "net_moment_μB_per_formula_unit": 3.0, "magnetisation_T": 0.1, "site_moments_μB": {"Np": 2.57}, "with_spin_orbit": {"sizes_of_spin_moments_μB": {"Np": 2.45}, "net_spin_moment_μB_per_formula_unit": 2.87}, "without_it_on_the_same_k_points": {"sizes_of_spin_moments_μB": {"Np": 2.57}, "net_spin_moment_μB_per_formula_unit": 3.0}, "list_of_orders": [{"order": "parallel spins", "energy_meV_per_magnetic_atom": 0}, {"order": "spins opposed in none of the Np–Np pairs at 6.81 Å and all at 8.62 Å", "energy_meV_per_magnetic_atom": 0.0}, {"order": "spins opposed in 2/3 of the Np–Np pairs at 6.81 Å and none at 8.62 Å", "energy_meV_per_magnetic_atom": 0.0}, {"order": "spins opposed in 2/3 of the Np–Np pairs at 6.81 Å and all at 8.62 Å", "energy_meV_per_magnetic_atom": 0.1}]}, "structure": {"cell": {"a": 6.808, "c": 8.616}, "sites": [["Cs", "1a", 0, 0, 0], ["Cs", "2d", "1/3", "2/3", 0.2434], ["K", "2d", "1/3", "2/3", 0.8172], ["Np", "1b", 0, 0, 0.5], ["F", "3e", 0.5, 0, 0], ["F", "6i", 0.1471, 0.8529, 0.6509]], "relaxed_in": "r²SCAN+U (U = 1 eV on Np)", "starting_structure": "a calculated one from the Alexandria database"}, "ground_state": {"method": "r²SCAN+U", "program": "dft", "energy_above_hull_meV_per_atom": 35}, "notes_on_the_results": {"notes": ["By their coarse meshes of k-points, the list's energies can be several meV off.", "The lowest orders that were compared lie within 1 meV per magnetic atom of each other, so in this method the crystal would order only below about 10 K, if at all, unless other pairs of spins couple more strongly.", "The magnetic order is undecided, since the lowest states are too close to rank with confidence. One of them has opposed spins and no net moment, and the values are for another.", "This is the lowest state found from five collinear starts. The list's distances and energies, per Np, are from rougher runs with fewer k-points, on the structure relaxed from parallel spins. With the full k-points, and relaxed only where that promised a gain, the best other state lies within 0.1 meV per Np of it. The list leaves out the state without moments, which lies at +2621.", "The electrons with a U may settle in several states, and this is the lowest that a search found in this cell. A run that starts from free atoms' orbitals, with high parallel spins, ends instead in another insulating state. That lies 14 meV per atom above the lowest state that a search of the orbitals finds, with both on a starting guess that a learned potential had relaxed and DFT hadn't."]}}